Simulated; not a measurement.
{"formula": "CsK2Ho(PO4)2", "space_group": "P-3m1", "property": "point defect", "of": {"defect": "K on Cs's site"}, "method": {"name": "HSE06 supercell at one k-point, with the atoms held where r²SCAN left them after a search in PBEsol, and corrected for its size", "program": "VASP 6.6.1, with our DFT code for the band gap and the permittivities, and pydefect 0.10.1 for the correction"}, "notes": ["Charges from +2 to −2 were calculated, in a supercell of 56 atoms whose images lie 9.8 Å apart. There, at one mean-value k-point, away from Γ, VASP relaxed 19 defect structures with PBEsol, and then, with r²SCAN, the best at each charge that the defect held. A relaxation stops, often at its first step in the second functional, once it is predicted to gain under 4 meV more in the first or 8 meV in the second, and that gain is counted. One that runs out of steps may have up to 50 meV left. The size correction (after Kumagai and Oba) uses a static permittivity of 8.0 to 8.7 by axis.", "An electron that might trap itself beside it wasn't sought.", "The remaining notes are on the crystal's structure and ground state.", "Ho is calculated as trivalent, with its 4f electrons held in the core, so their moment and levels are left out. Its PAW file is pslibrary's, regenerated with an added f projector that was set by agreement with VASP.", "The gap in r²SCAN is usually too narrow, but the 4f levels that are left out, above all Pr's and Tb's, can really lie inside a wide gap, and make the real one narrower still."], "caution": "Some of these results are doubtful; see the notes after them.", "values": {"stable_charges": null, "transition_levels": null}, "structure": {"cell": {"a": 5.651, "c": 7.955}, "sites": [["Cs", "1a", 0, 0, 0], ["K", "2d", "1/3", "2/3", 0.254], ["Ho", "1b", 0, 0, 0.5], ["P", "2d", "1/3", "2/3", 0.7313], ["O", "2d", "1/3", "2/3", 0.9214], ["O", "6i", 0.1849, 0.8151, 0.6624]], "relaxed_in": "r²SCAN", "starting_structure": "a measured one from the Crystallography Open Database"}, "ground_state": {"method": "r²SCAN", "program": "our DFT code", "energy_above_hull_meV_per_atom": 0, "magnetic_order_without_4f_moments": "none"}, "notes_on_the_results": {"notes": ["VASP then ran HSE06 on two of the defect's structures and on the perfect cell, with the atoms held. Those are the states that were stable in r²SCAN or might become so, and the hybrid hasn't tested any other charge. The valence-band top is the perfect cell's highest level, moved by r²SCAN's step from its k-point to the true top, and the gap of 6.8 eV is HSE06's by our DFT code. The 4f electrons of Ho are held in the core, so any band edge, level or trapping that they would bring is left out.", "Its levels in HSE06 aren't settled, since the study in r²SCAN, with self-interaction taken out, traps a hole on it, and the hybrid binds it less than that study does, and by under 0.6 eV if at all, on a structure from that study.", "Counting from the valence-band top, the study from r²SCAN's energies, in the same gap, has (+1/0) at 1.13 eV. That study's energy at a charge of +1 isn't plain r²SCAN's, whose self-interaction tends to spread a carrier. The trapped hole's energy is taken from its orbital, as calculated in the same structure without that carrier. Not all of that study's levels are settled.", "These further numbers aren't settled. By HSE06's own states, at +1 and 0, (+1/0) lies 0.18 eV above the valence-band top."], "on_the_method": {"known_error": "This sort of defect wasn't checked systematically, but donors' levels deeper than 0.1 eV were 0.3 eV from measured ones on average, and anion vacancies' 0.5 eV."}}, "run_times": {"this_property": ["Our DFT code, r²SCAN single point (14 atoms, 48 k-points): 7 s on 4 vCPUs (AMD EPYC).", "Our DFT code, HSE06 single point with band energies (14 atoms, 36 k-points, bands at 1 k-point): 33 s on 16 vCPUs (AMD EPYC).", "Our DFT code, r²SCAN single point with band energies (14 atoms, 100 k-points, bands at 4 k-points): 12 s on 4 vCPUs (AMD EPYC).", "Our DFT code, r²SCAN DFPT Γ-point phonons, permittivity and Born charges with their ground state (14 atoms, 48 k-points): 2.5 min on 16 vCPUs (AMD EPYC).", "pydefect, finite-size charge corrections, 33 runs: 2 to 4 s each on 4 vCPUs, summing to 85 s.", "Its runs, timed or not, include those on the perfect crystal, and the semilocal search for the defect's structures."]}}